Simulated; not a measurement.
{"title": "Selective deposition: binding and first reactions of Ge₂H₆ [digermane] on amorphous Si₂N₂O with 1.7 NH₂, 3.4 OH and 3.4 NH per nm²", "notation": "A star marks what is bound to the surface. GeH₃ is germyl.", "series": [{"series": "Selective deposition: Ge₂H₆ [digermane] on each surface", "what_changes": "the surface"}, {"series": "Selective deposition: each precursor on amorphous Si₂N₂O with 1.7 NH₂, 3.4 OH and 3.4 NH per nm²", "what_changes": "the precursor"}], "method": {"slab": "The slab was cut from a glass that learned NEP potentials quenched from the melt, and that r²SCAN+rVV10 relaxed to zero stress. Its lower part is held, and the cut bonds there are capped with H. The learned PET-MAD-S 1.6 annealed both the glass and the slab's top, and r²SCAN+rVV10 then chose among several forms. For this record DFT relaxed all but the 43 held atoms of the slab's 115 (Si₃₅N₃₈H₂₄O₁₈), in a periodic cell of 10.92 by 10.79 Å at 90° (1.18 nm²) that is 30 Å high.", "dft": "Plane-wave PAW DFT, with a cutoff of 540 eV (around which the plane waves fade out), the Γ point alone, Gaussian smearing of 0.01 eV and a dipole correction. Each gas is one molecule in a box, at the same cutoff. Structures were converged on r²SCAN+rVV10's own forces, to 0.03 eV/Å unless a doubt says otherwise, by our optimiser, in which a learned potential only chooses the next point. Each energy is then a single point with a search for lower electronic states, magnetic ones included. The values in HSE06-D3(BJ), optB88-vdW, rev-vdW-DF2 and ωB97M-V are such single points on r²SCAN+rVV10's structures, and not those methods' own minima or saddles.", "search_for_poses": "Poses of the whole molecule were proposed by the learned potential PET-MAD-S 1.6.0 and another learned potential, from 240 starts and by brief heating. DFT relaxed 6 of the lowest. The bound state is the lowest that stayed whole, of those and of the reactions' own starts, and a lower one may exist.", "search_for_reactions": "The sorts of reaction were chosen by rule, from the molecule's groups and the face's sites. Each was searched with the potential PET-MAD (PET-MAD-S 1.6, learned from r²SCAN without spin), with D3(BJ) added, from many docked starts at a few sites of each kind and from the lowest poses, by climbing from half-made bonds and by driving them. A second search with a learned potential proposed further paths. DFT followed the likeliest paths of the likeliest sorts, going by their tops and by how firmly their products are held. A product is its own path's, and a lower one may lie at another site. A saddle has a negative curvature in DFT, and was followed down on both sides. No barrier was searched for between the gas, the bound state and a path's own start. A lower path, or another reaction altogether, may exist.", "warnings": "The optimiser's points go through the program's interface for dynamics, which can warn of a trajectory's energy whenever the search jumps to an unrelated structure. A real change of electronic state at a given structure shows against its single point, and is then listed as a doubt.", "states": "All of these are r²SCAN+rVV10's, unless a key names another method. An atom's number is its place in the cell, and a bonded neighbour is any atom within about 1.3 times the sum of the covalent radii, which at a saddle can be a mere contact. Energies count from the surface before the step, with any arriving gas far away. An imaginary wavenumber is from DFT's curvature along a direction that the optimiser's model gave, so its size is a lower limit. Bader's charges are left out where their basins were doubtful, and on a slab with covalent bonds between like atoms, where their signs can mislead. Löwdin's are on another scale, and are too positive by the electrons that their orbitals miss, as their mean shows. A slab's gap and edges are those of the whole thin slab at its k-points, surface states and underside included, so they aren't the material's own. Where a molecule has no bound empty level, its LUMO is a state of its box. The dipole is the whole cell's, and is positive where its positive end is on top. Lists of vibrations hold the other atoms still, and so can give a smaller imaginary one. Positions are those of the molecule and the atoms that hold it, with the vacuum along +z."}, "known_errors": ["This method's transition states missed our check against measurements: r²SCAN+rVV10 put 18 of 19, mostly of small molecules on silicon and metals, lower against the gas than experiments do, and was off by 0.38 eV on average (76% of their mean size, or 3.7 decades in a rate at 250 °C), and rev-vdW-DF2 by 0.30 eV (59%). A second check judged r²SCAN+rVV10's mean errors by pass marks that we fixed beforehand. Its measurements are mostly of small molecules, and its desorptions mostly of weakly bound ones, near 200 K. The 55 free-energy barriers to desorption from metals were 22% off, mostly too high, which passes, but is no better than guessing one value for all (rev-vdW-DF2 was 30% off, mostly too low, and misses). Without Au and Ag r²SCAN+rVV10's error is 32%, which would miss. The 31 on bare oxides and graphite were 18% off, which passes (rev-vdW-DF2 was 29% off, and misses). The 20 prefactors of desorption were 1.5 decades off, mostly too high, which only just passes, but is no better than guessing one value for all. The 16 free-energy barriers to a first reaction on metals were 26% off, mostly too low, which misses (rev-vdW-DF2 was 26% off, mostly too low, and misses). The 14 free-energy barriers to a layer's decomposition on metals were 51% off, mostly too high, which misses, and is no better than guessing one value for all (rev-vdW-DF2 was 50% off, and misses). The worst was four times too high, in a perfect layer that left its fragments no free site, and 3 more layers gave no value. The 10 chances that a precursor reacts at a collision were 4.2 decades off, too high in 8, which misses, and is no better than guessing one value for all (rev-vdW-DF2 was 4.0 decades off, too high in 8, and misses). About half of those references are our estimates from the dose that saturates a face, whereas the calculation is for its best site. The 12 chances that H₂ or CH₄ reacts at a collision with a metal were 1.6 decades off, too high in 12, which passes (rev-vdW-DF2 was 1.0 decades off, too high in 10, and passes). The 43 full layers' densities were 27% off, which misses. On metals the outcome was right for 42 of 43 molecules that react on heating, and 18 of 27 that leave whole, which misses. Another 5 of its slowest cases hadn't ended. No rate was checked for a precursor of Mo, Ru or Hf, on a native oxide, or for any precursor on a layer.", "In r²SCAN+rVV10, 39 bound states moved by 0.02 eV on average (1% of the binding), and by 0.2 eV at most. The tops of 34 fastest reactions moved by 0.11 eV (11% of the barrier): four were lower by 0.1 to 0.5 eV, and three were higher, the worst by 0.8 and 1.2 eV. Once a slower reaction's top fell by 0.5 eV, which made it the fastest. Both searches share their potentials and their rules for sites, so they can miss the same path.", "Outside the rates, energies are electronic ones, extrapolated to no smearing, with no zero-point, thermal or entropy terms and no spin–orbit coupling. They hold for this slab and coverage, and the slab's size wasn't varied for this case.", "The face is one ideal slab, without steps, defects or impurities other than any that its description names, and it carries one such molecule in each cell.", "These are calculated steps on ideal slabs, and no forecast of whether or where a film grows, even where the methods agree. A rule that we built on such steps called 22 of 50 published cases of selective deposition rightly (44%), where always saying “no selectivity” gets 25.", "The Si₂N₂O slab isn't in its lowest form. The values here count from the slab as it was prepared, unless they say otherwise."], "doubts": ["This is one patch of 1.2 nm² of one glass, whose sites differ from each other and from other patches'. Its top has tetrahedra that share an edge, which may be unusually reactive."], "binding": {"value": {"quantity": "adsorption energy, which is negative where it binds. With its sign turned it's the barrier to desorption, if none lies in the way of adsorption", "eV": {"r²SCAN+rVV10": -0.47, "HSE06-D3(BJ)": -0.61, "optB88-vdW": -0.57, "rev-vdW-DF2": -0.41, "ωB97M-V": -0.55}, "agreement": "The slab's 5 methods with dispersion agree on the sign, and span 0.20 eV, or 43% of r²SCAN+rVV10's value."}, "relaxed_poses_above_the_lowest_in_r²SCAN+rVV10_eV": "0.00, 0.01, 0.01, 0.06, 0.06, 0.07. These are the relaxations' own energies, before any search for a lower magnetic state.", "held_by": "no bond or hydrogen bond, going by distances", "shortest_distances_Å": {"its H to the face's H": 2.08}, "states": {"the surface alone": {"bonded_neighbours_Å": {"N79": "H98 1.02, Si75 1.69, Si62 1.70", "H100": "N83 1.01"}, "bader_charges_e": {"N79": -2.06, "H100": 0.41}, "gap_eV": {"r²SCAN+rVV10": 4.45, "HSE06-D3(BJ)": 5.21}, "band_edges_from_the_vacuum_eV": {"r²SCAN+rVV10": {"highest_filled": -5.58, "lowest_empty": -1.13}, "HSE06-D3(BJ)": {"highest_filled": -6.24, "lowest_empty": -1.03}}, "dipole_e_Å": -0.1}, "the free molecule": {"bonded_neighbours_Å": {"Ge116": "H117 1.52, H118 1.52, H119 1.52, Ge120 2.40", "H117": "Ge116 1.52"}, "bader_charges_e": {"Ge116": 0.97, "H117": -0.32}, "homo_lumo_gap_eV": {"r²SCAN+rVV10": 6.99, "HSE06-D3(BJ)": 7.17}}, "the bound molecule": {"bonded_neighbours_Å": {"N79": "H98 1.02, Si75 1.69, Si62 1.70", "H100": "N83 1.02", "Ge116": "H117 1.53, H118 1.53, H119 1.53, Ge120 2.40", "H117": "Ge116 1.53"}, "bader_charges_e": {"N79": -2.07, "H100": 0.41, "Ge116": 0.96, "H117": -0.33, "sum over the atoms from the gas": 0.02}, "gap_eV": {"r²SCAN+rVV10": 4.43, "HSE06-D3(BJ)": 5.23}, "dipole_e_Å": -0.16}}, "vibrations": {"method": "r²SCAN+rVV10, harmonic, with imaginary wavenumbers written as negative", "moving_atoms": "H6Ge2", "zero_point_energy_less_the_reactants_eV": 0.03, "wavenumbers_per_cm": [2172, 2156, 2128, 2123, 2120, 2109, 901, 896, 889, 877, 843, 753, 576, 573, 410, 389, 266, 202, 173, 68, 46, 39, 31, 21]}, "positions_Å": "Si62 3.98 8.98 13.65; Si75 6.44 8.09 14.69; N79 4.77 8.19 14.93; N83 2.08 11.47 15.52; H98 4.24 7.43 15.36; H100 2.28 10.74 16.20; Ge116 4.37 9.42 18.10; H117 2.97 9.28 17.51; H118 5.18 10.30 17.14; H119 4.25 10.17 19.42; Ge120 5.36 7.26 18.46; H121 6.80 7.41 18.93; H122 5.31 6.39 17.21; H123 4.56 6.57 19.56"}, "reactions": [{"sort": "exchange of its H with the face's O–H", "equation": "O–H* + Ge₂H₆ → O–GeH₂(GeH₃)* + H₂", "reacting_bonds": {"where_the_path's_search_began": "at an OH bonded to one Si, with that group's own hydrogen", "bonds_to_form": ["H110–H118", "Ge116–O109"], "bonds_to_break": ["O109–H110", "Ge116–H118"]}, "outcome": "One saddle was found on the path. The product has a lower form, which a learned potential found and DFT relaxed, and the way to it wasn't calculated.", "clusters": "A value “on a cluster” is the slab's in ωB97M-V, plus the named method's less ωB97M-V's on H15Ge2NOSi2, which is cut from each structure around the reacting atoms, with H on its 6 cut bonds. A gas is its own cluster. Those runs are the DFT code's, all-electron and scalar-relativistic, with the functionals in x2c-TZVPPall with added diffuse functions, and with no counterpoise correction. CCSD(T) is on restricted Hartree–Fock orbitals, with a frozen core and frozen natural orbitals, in x2c-TZVPPall, and MP2 adds the step to x2c-QZVPPall with diffuse functions, without extrapolating. Whatever the cluster leaves out, such as most of a molecule's binding by dispersion, stays the hybrid's. As a test of the cut, the change from r²SCAN+rVV10 to ωB97M-V in the barrier differs by 0.05 eV between cluster and slab, or 3% of that value.", "values": [{"quantity": "barrier, from the bound molecule to the highest saddle", "eV": {"r²SCAN+rVV10": 1.73, "HSE06-D3(BJ)": 1.83, "optB88-vdW": 1.65, "rev-vdW-DF2": 1.63, "ωB97M-V": 1.91}, "agreement": "The slab's 5 methods with dispersion span 0.28 eV, or 16% of r²SCAN+rVV10's value."}, {"quantity": "energy of the highest saddle, from the reactants apart", "eV": {"r²SCAN+rVV10": 1.25, "CCSD(T) on a cluster": 1.46, "HSE06-D3(BJ)": 1.22, "optB88-vdW": 1.08, "rev-vdW-DF2": 1.22, "ωB97M-V": 1.35}, "agreement": "The slab's 5 methods with dispersion agree on the sign, and span 0.27 eV, or 22% of r²SCAN+rVV10's value."}, {"quantity": "reaction energy with all the products on the surface, from the reactants apart", "eV": {"r²SCAN+rVV10": -0.3, "CCSD(T) on a cluster": -0.32, "HSE06-D3(BJ)": -0.36, "optB88-vdW": -0.43, "rev-vdW-DF2": -0.23, "ωB97M-V": -0.33}, "agreement": "The slab's 5 methods with dispersion agree on the sign, and span 0.20 eV, or 67% of r²SCAN+rVV10's value."}, {"quantity": "reaction energy with the by-product in the gas, from the reactants apart", "eV": {"r²SCAN+rVV10": -0.25, "CCSD(T) on a cluster": -0.26, "HSE06-D3(BJ)": -0.29, "optB88-vdW": -0.36, "rev-vdW-DF2": -0.18, "ωB97M-V": -0.27}, "agreement": "The slab's 5 methods with dispersion agree on the sign, and span 0.18 eV, or 72% of r²SCAN+rVV10's value."}, {"quantity": "the same, with the product in its settled form", "eV": {"r²SCAN+rVV10": -0.36, "HSE06-D3(BJ)": -0.37, "optB88-vdW": -0.45, "rev-vdW-DF2": -0.28, "ωB97M-V": -0.38}, "agreement": "The slab's 5 methods with dispersion agree on the sign, and span 0.17 eV, or 47% of r²SCAN+rVV10's value."}, {"quantity": "desorption energy of the by-product, which includes the surface's relaxation afterwards, with no barrier searched for", "eV": {"r²SCAN+rVV10": 0.05, "CCSD(T) on a cluster": 0.06, "HSE06-D3(BJ)": 0.07, "optB88-vdW": 0.08, "rev-vdW-DF2": 0.06, "ωB97M-V": 0.06}, "agreement": "The slab's 5 methods with dispersion agree on the sign, and span 0.03 eV, about a value near zero."}], "states": [{"state": "the path's start", "is": "a minimum", "energy_eV": -0.23, "lengths_Å": {"H110–H118": 3.82, "Ge116–O109": 3.61, "O109–H110": 0.96, "Ge116–H118": 1.53}, "bonded_neighbours_Å": {"O109": "H110 0.96, Si80 1.62", "H110": "O109 0.96", "Ge116": "H119 1.53, H118 1.53, H117 1.53, Ge120 2.40", "H118": "Ge116 1.53"}, "bader_charges_e": {"O109": -1.44, "H110": 0.6, "Ge116": 0.97, "H118": -0.33, "sum over the atoms from the gas": 0.02}, "gap_eV": {"r²SCAN+rVV10": 4.4, "HSE06-D3(BJ)": 5.09}, "dipole_e_Å": -0.03}, {"state": "the saddle", "is": "a saddle", "energy_eV": 1.25, "lengths_Å": {"H110–H118": 0.84, "Ge116–O109": 2.89, "O109–H110": 1.5, "Ge116–H118": 2.06}, "angles_deg": {"O109–H110–H118": 169, "Ge116–H118–H110": 89, "H110–O109–Ge116": 49, "H118–Ge116–O109": 53}, "imaginary_wavenumber_per_cm": 467, "bonded_neighbours_Å": {"O109": "Si80 1.55", "H110": "H118 0.84", "Ge116": "H117 1.51, H119 1.53, N113 2.16, Ge120 2.40", "H118": "H110 0.84"}, "bader_charges_e": {"O109": -1.57, "H110": 0.3, "Ge116": 1.12, "H118": -0.3}, "gap_eV": {"r²SCAN+rVV10": 4.22, "HSE06-D3(BJ)": 5.0}, "dipole_e_Å": -0.05, "other_bonds_since_the_reactants": "N113–Ge116 formed"}, {"state": "the path's end", "is": "a minimum", "energy_eV": -0.3, "lengths_Å": {"H110–H118": 0.74, "Ge116–O109": 1.83, "O109–H110": 2.6, "Ge116–H118": 4.15}, "bonded_neighbours_Å": {"O109": "Si80 1.60, Ge116 1.83", "H110": "H118 0.74", "Ge116": "H117 1.51, H119 1.53, O109 1.83, Ge120 2.40", "H118": "H110 0.74"}, "bader_charges_e": {"O109": -1.52, "H110": 0.02, "Ge116": 1.28, "H118": -0.02}, "gap_eV": {"r²SCAN+rVV10": 4.52, "HSE06-D3(BJ)": 5.32}, "dipole_e_Å": -0.19}, {"state": "the surface after the step", "is": "a minimum", "lengths_Å": {"Ge116–O109": 1.83}, "bonded_neighbours_Å": {"O109": "Si80 1.59, Ge116 1.83", "Ge116": "H117 1.51, H119 1.53, O109 1.83, Ge120 2.40"}, "bader_charges_e": {"O109": -1.52, "Ge116": 1.28}, "gap_eV": {"r²SCAN+rVV10": 4.52, "HSE06-D3(BJ)": 5.32}, "band_edges_from_the_vacuum_eV": {"r²SCAN+rVV10": {"highest_filled": -5.71, "lowest_empty": -1.19}, "HSE06-D3(BJ)": {"highest_filled": -6.37, "lowest_empty": -1.05}}, "dipole_e_Å": -0.18}, {"state": "the leaving gas", "is": "a molecule of H₂", "lengths_Å": {"H110–H118": 0.74}, "bonded_neighbours_Å": {"H110": "H118 0.74", "H118": "H110 0.74"}, "bader_charges_e": {"H110": 0.0, "H118": 0.0}, "homo_lumo_gap_eV": {"r²SCAN+rVV10": 10.91, "HSE06-D3(BJ)": 11.48}}, {"state": "the settled product", "bonded_neighbours_Å": {"O109": "Si80 1.60, Ge116 1.82", "Ge116": "H119 1.52, H117 1.52, O109 1.82, Ge120 2.40"}, "bader_charges_e": {"O109": -1.52, "Ge116": 1.32}, "gap_eV": {"r²SCAN+rVV10": 4.43, "HSE06-D3(BJ)": 5.23}, "dipole_e_Å": -0.06}], "vibrations_at_its_top": {"method": "r²SCAN+rVV10, harmonic, with imaginary wavenumbers written as negative", "moving_atoms": "H9Ge2NO", "zero_point_energy_less_the_reactants_eV": 0.0, "wavenumbers_per_cm": [3521, 3442, 2852, 2226, 2219, 2145, 2119, 2110, 1573, 1252, 1076, 977, 974, 911, 896, 884, 869, 834, 785, 756, 712, 607, 582, 547, 513, 423, 407, 351, 271, 258, 236, 187, 171, 109, 87, 61, 46, 30, -466]}, "positions_Å": {"the saddle": "Si80 11.23 0.88 15.32; O109 10.54 0.88 16.71; H110 10.34 1.79 17.89; N113 6.13 2.28 17.07; Ge116 8.15 2.10 17.80; H117 8.71 2.62 16.50; H118 10.07 2.26 18.53; H119 7.92 3.18 18.86; Ge120 8.08 -0.16 18.59; H121 6.62 -0.60 18.57; H122 8.55 -0.08 20.04; H123 8.97 -1.08 17.79", "the surface after the step": "Si80 11.30 0.89 15.27; O109 10.67 0.99 16.73; Ge116 8.96 1.52 17.08; H117 8.52 1.83 15.67; H119 9.17 2.80 17.91; Ge120 8.06 -0.25 18.42; H121 6.58 -0.50 18.17; H122 8.23 0.19 19.88; H123 8.86 -1.53 18.20"}}, {"sort": "loss of a proton from its Ge–H to the face's N or O", "equation": "Ge₂H₆ → Ge₂H₅* + H*, with the H going to the face's N or O, opening one of the face's Si–N bonds", "reacting_bonds": {"where_the_path's_search_began": "with the molecule's H brought to an NH bonded to two Si, and its Ge to a Si atom bonded to four N and one Si, across the bond between those", "bonds_to_form": ["H117–N83", "Ge116–Si72"], "bonds_to_break": ["Ge116–H117", "N83–Si72"]}, "outcome": "One saddle was found on the path.", "doubts": ["Some of these results are doubtful; see the notes after them."], "values": [{"quantity": "barrier, from the bound molecule to the highest saddle", "eV": {"r²SCAN+rVV10": 1.68, "HSE06-D3(BJ)": 1.62, "optB88-vdW": 1.58, "rev-vdW-DF2": 1.52, "ωB97M-V": 1.76}, "agreement": "The slab's 5 methods with dispersion span 0.24 eV, or 14% of r²SCAN+rVV10's value."}, {"quantity": "energy of the highest saddle, from the reactants apart", "eV": {"r²SCAN+rVV10": 1.21, "HSE06-D3(BJ)": 1.02, "optB88-vdW": 1.01, "rev-vdW-DF2": 1.12, "ωB97M-V": 1.21}, "agreement": "The slab's 5 methods with dispersion agree on the sign, and span 0.20 eV, or 17% of r²SCAN+rVV10's value."}, {"quantity": "reaction energy with all the products on the surface, from the reactants apart", "eV": {"r²SCAN+rVV10": -0.05, "HSE06-D3(BJ)": -0.2, "optB88-vdW": -0.18, "rev-vdW-DF2": -0.04, "ωB97M-V": -0.04}, "agreement": "The slab's 5 methods with dispersion agree on the sign, and span 0.16 eV, about a value near zero."}], "states": [{"state": "the saddle", "is": "a saddle", "energy_eV": 1.21, "lengths_Å": {"H117–N83": 1.03, "Ge116–Si72": 3.54, "Ge116–H117": 2.73, "N83–Si72": 1.88}, "angles_deg": {"Ge116–H117–N83": 114, "Si72–N83–H117": 104, "H117–Ge116–Si72": 42, "N83–Si72–Ge116": 67}, "imaginary_wavenumber_per_cm": 32, "bonded_neighbours_Å": {"Si72": "N67 1.70, N58 1.75, N77 1.75, N83 1.88, Si64 2.42", "N83": "H100 1.03, H117 1.03, Si80 1.84, Si72 1.88", "Ge116": "H119 1.57, H118 1.59, Ge120 2.45", "H117": "N83 1.03"}, "loewdin_charges_e": {"Si72": 1.51, "N83": -0.76, "Ge116": -0.36, "H117": 0.36, "mean of all atoms": 0.06}, "gap_eV": {"r²SCAN+rVV10": 3.12, "HSE06-D3(BJ)": 3.56}, "dipole_e_Å": -0.84}, {"state": "the path's end", "is": "a minimum", "energy_eV": -0.05, "lengths_Å": {"H117–N83": 1.01, "Ge116–Si72": 2.39, "Ge116–H117": 2.8, "N83–Si72": 3.67}, "bonded_neighbours_Å": {"Si72": "N67 1.73, N58 1.78, N77 1.79, Ge116 2.39, Si64 2.44", "N83": "H100 1.01, H117 1.01, Si80 1.69", "Ge116": "H119 1.54, H118 1.54, Si72 2.39, Ge120 2.41", "H117": "N83 1.01"}, "loewdin_charges_e": {"Si72": 1.22, "N83": -0.88, "Ge116": 0.05, "H117": 0.32, "mean of all atoms": 0.06}, "gap_eV": {"r²SCAN+rVV10": 4.3, "HSE06-D3(BJ)": 5.16}, "dipole_e_Å": -0.11}], "notes_on_the_results": {"doubts": ["Its top has no imaginary vibration among the atoms that were moved, so it's very flat, or needs more of the face to move.", "At the saddle none of the step's own bonds is clearly forming or breaking: each is either well beyond a bond's length or little changed by the unstable mode, in which H117 moves most. So it's either a very loose saddle or that of another motion on the way, such as a group's turning. Values that rest on it are this path's, and a better path may lie lower."]}}, {"sort": "exchange of its GeH₃ with the face's O–H", "equation": "O–H* + Ge₂H₆ → O–GeH₃* + GeH₄", "reacting_bonds": {"where_the_path's_search_began": "at an OH bonded to one Si, with that group's own hydrogen", "bonds_to_form": ["H105–Ge120", "Ge116–O104"], "bonds_to_break": ["O104–H105", "Ge116–Ge120"]}, "outcome": "Two saddles were found on the path.", "doubts": ["Some of these results are doubtful; see the notes after them."], "clusters": "A value “on a cluster” is the slab's in ωB97M-V, plus the named method's less ωB97M-V's on H15Ge2NOSi2, which is cut from each structure around the reacting atoms, with H on its 6 cut bonds. A gas is its own cluster. Those runs are the DFT code's, all-electron and scalar-relativistic, with the functionals in x2c-TZVPPall with added diffuse functions, and with no counterpoise correction. CCSD(T) is on restricted Hartree–Fock orbitals, with a frozen core and frozen natural orbitals, in x2c-TZVPPall, and MP2 adds the step to x2c-QZVPPall with diffuse functions, without extrapolating. Whatever the cluster leaves out, such as most of a molecule's binding by dispersion, stays the hybrid's. As a test of the cut, the change from r²SCAN+rVV10 to ωB97M-V in the barrier differs by 0.15 eV between cluster and slab, or 9% of that value.", "values": [{"quantity": "barrier, from the bound molecule to the highest saddle", "eV": {"r²SCAN+rVV10": 1.76, "HSE06-D3(BJ)": 1.79, "optB88-vdW": 1.67, "rev-vdW-DF2": 1.66, "ωB97M-V": 1.79}, "agreement": "The slab's 5 methods with dispersion span 0.13 eV, or 7% of r²SCAN+rVV10's value."}, {"quantity": "energy of the highest saddle, from the reactants apart", "eV": {"r²SCAN+rVV10": 1.29, "CCSD(T) on a cluster": 1.37, "HSE06-D3(BJ)": 1.18, "optB88-vdW": 1.1, "rev-vdW-DF2": 1.25, "ωB97M-V": 1.24}, "agreement": "The slab's 5 methods with dispersion agree on the sign, and span 0.19 eV, or 15% of r²SCAN+rVV10's value."}, {"quantity": "reaction energy with all the products on the surface, from the reactants apart", "eV": {"r²SCAN+rVV10": -0.3, "CCSD(T) on a cluster": -0.4, "HSE06-D3(BJ)": -0.38, "optB88-vdW": -0.4, "rev-vdW-DF2": -0.19, "ωB97M-V": -0.41}, "agreement": "The slab's 5 methods with dispersion agree on the sign, and span 0.22 eV, or 73% of r²SCAN+rVV10's value."}, {"quantity": "reaction energy with the by-product in the gas, from the reactants apart", "eV": {"r²SCAN+rVV10": -0.02, "CCSD(T) on a cluster": -0.08, "HSE06-D3(BJ)": -0.04, "optB88-vdW": -0.07, "rev-vdW-DF2": 0.04, "ωB97M-V": -0.08}, "agreement": "The slab's 5 methods with dispersion disagree on the sign, and span 0.12 eV."}, {"quantity": "desorption energy of the by-product, which includes the surface's relaxation afterwards, with no barrier searched for", "eV": {"r²SCAN+rVV10": 0.28, "CCSD(T) on a cluster": 0.32, "HSE06-D3(BJ)": 0.34, "optB88-vdW": 0.33, "rev-vdW-DF2": 0.22, "ωB97M-V": 0.33}, "agreement": "The slab's 5 methods with dispersion agree on the sign, and span 0.12 eV, or 43% of r²SCAN+rVV10's value."}], "states": [{"state": "saddle 1", "is": "a saddle", "energy_eV": 1.29, "lengths_Å": {"H105–Ge120": 2.4, "Ge116–O104": 3.27, "O104–H105": 0.99, "Ge116–Ge120": 3.95}, "angles_deg": {"O104–H105–Ge120": 155, "Ge116–Ge120–H105": 50, "H105–O104–Ge116": 67, "Ge120–Ge116–O104": 54}, "imaginary_wavenumber_per_cm": 28, "bonded_neighbours_Å": {"O104": "H105 0.99, Si75 1.63", "H105": "O104 0.99", "Ge116": "H117 1.51, H119 1.51, H118 1.52, N113 2.05", "Ge120": "H123 1.58, H122 1.58, H121 1.60"}, "bader_charges_e": {"O104": -1.48, "H105": 0.57, "Ge116": 1.47, "Ge120": 0.55}, "gap_eV": {"r²SCAN+rVV10": 3.06, "HSE06-D3(BJ)": 3.51}, "dipole_e_Å": -0.38, "other_bonds_since_the_reactants": "N113–Ge116 formed"}, {"state": "the path's end", "is": "a minimum", "energy_eV": -0.3, "lengths_Å": {"H105–Ge120": 1.53, "Ge116–O104": 1.77, "O104–H105": 3.44, "Ge116–Ge120": 4.13}, "bonded_neighbours_Å": {"O104": "Si75 1.63, Ge116 1.77", "H105": "Ge120 1.53", "Ge116": "H118 1.52, H117 1.52, H119 1.53, O104 1.77", "Ge120": "H122 1.52, H121 1.52, H105 1.53, H123 1.53"}, "bader_charges_e": {"O104": -1.5, "H105": -0.34, "Ge116": 1.69, "Ge120": 1.32}, "gap_eV": {"r²SCAN+rVV10": 4.34, "HSE06-D3(BJ)": 5.06}, "dipole_e_Å": -0.03}, {"state": "the surface after the step", "is": "a minimum", "lengths_Å": {"Ge116–O104": 1.77}, "bonded_neighbours_Å": {"O104": "Si75 1.63, Ge116 1.77", "Ge116": "H119 1.52, H118 1.52, H117 1.53, O104 1.77"}, "bader_charges_e": {"O104": -1.5, "Ge116": 1.69}, "gap_eV": {"r²SCAN+rVV10": 4.34, "HSE06-D3(BJ)": 5.06}, "band_edges_from_the_vacuum_eV": {"r²SCAN+rVV10": {"highest_filled": -5.43, "lowest_empty": -1.08}, "HSE06-D3(BJ)": {"highest_filled": -6.07, "lowest_empty": -1.01}}, "dipole_e_Å": 0.01}], "notes_on_the_results": {"doubts": ["Another proposed path, which might be lower, came to nothing in DFT. The path has a hump, at which no saddle was found.", "At saddle 1 none of the step's own bonds is clearly forming or breaking: each is either well beyond a bond's length or little changed by the unstable mode, in which H123 moves most. So it's either a very loose saddle or that of another motion on the way, such as a group's turning. Values that rest on it are this path's, and a better path may lie lower."]}}, {"sort": "exchange of its H with the face's N–H", "equation": "N–H* + Ge₂H₆ → N–GeH₂(GeH₃)* + H₂", "reacting_bonds": {"where_the_path's_search_began": "at an NH₂ bonded to one Si, with that group's own hydrogen", "bonds_to_form": ["H114–H118", "Ge116–N113"], "bonds_to_break": ["N113–H114", "Ge116–H118"]}, "outcome": "One saddle was found on the path.", "clusters": "A value “on a cluster” is the slab's in ωB97M-V, plus the named method's less ωB97M-V's on H11Ge2NSi, which is cut from each structure around the reacting atoms, with H on its 3 cut bonds. A gas is its own cluster. Those runs are the DFT code's, all-electron and scalar-relativistic, with the functionals in x2c-TZVPPall with added diffuse functions, and with no counterpoise correction. CCSD(T) is on restricted Hartree–Fock orbitals, with a frozen core and frozen natural orbitals, in x2c-TZVPPall, and MP2 adds the step to x2c-QZVPPall with diffuse functions, without extrapolating. Whatever the cluster leaves out, such as most of a molecule's binding by dispersion, stays the hybrid's. As a test of the cut, the change from r²SCAN+rVV10 to ωB97M-V in the barrier differs by 0.06 eV between cluster and slab, or 3% of that value.", "values": [{"quantity": "barrier, from the bound molecule to the highest saddle", "eV": {"r²SCAN+rVV10": 1.83, "HSE06-D3(BJ)": 1.87, "optB88-vdW": 1.77, "rev-vdW-DF2": 1.7, "ωB97M-V": 1.98}, "agreement": "The slab's 5 methods with dispersion span 0.28 eV, or 15% of r²SCAN+rVV10's value."}, {"quantity": "energy of the highest saddle, from the reactants apart", "eV": {"r²SCAN+rVV10": 1.36, "CCSD(T) on a cluster": 1.52, "HSE06-D3(BJ)": 1.26, "optB88-vdW": 1.2, "rev-vdW-DF2": 1.29, "ωB97M-V": 1.43}, "agreement": "The slab's 5 methods with dispersion agree on the sign, and span 0.23 eV, or 17% of r²SCAN+rVV10's value."}, {"quantity": "reaction energy with all the products on the surface, from the reactants apart", "eV": {"r²SCAN+rVV10": -0.02, "CCSD(T) on a cluster": -0.08, "HSE06-D3(BJ)": -0.08, "optB88-vdW": -0.14, "rev-vdW-DF2": 0.0, "ωB97M-V": -0.05}, "agreement": "The slab's 5 methods with dispersion span 0.14 eV."}, {"quantity": "reaction energy with the by-product in the gas, from the reactants apart", "eV": {"r²SCAN+rVV10": -0.03, "CCSD(T) on a cluster": -0.08, "HSE06-D3(BJ)": -0.08, "optB88-vdW": -0.16, "rev-vdW-DF2": -0.03, "ωB97M-V": -0.05}, "agreement": "The slab's 5 methods with dispersion agree on the sign, and span 0.13 eV."}], "states": [{"state": "the saddle", "is": "a saddle", "energy_eV": 1.36, "lengths_Å": {"H114–H118": 1.94, "Ge116–N113": 2.01, "N113–H114": 1.03, "Ge116–H118": 2.24}, "angles_deg": {"N113–H114–H118": 112, "Ge116–H118–H114": 69, "H114–N113–Ge116": 99, "H118–Ge116–N113": 72}, "imaginary_wavenumber_per_cm": 219, "bonded_neighbours_Å": {"N113": "H115 1.02, H114 1.03, Si84 1.80, Ge116 2.01", "H114": "N113 1.03", "Ge116": "H117 1.52, H119 1.57, N113 2.01, Ge120 2.39", "H118": "none"}, "bader_charges_e": {"N113": -1.51, "H114": 0.44, "Ge116": 1.11, "H118": -0.56}, "gap_eV": {"r²SCAN+rVV10": 3.92, "HSE06-D3(BJ)": 4.54}, "dipole_e_Å": -0.21}, {"state": "the path's end", "is": "a minimum", "energy_eV": -0.02, "lengths_Å": {"H114–H118": 0.75, "Ge116–N113": 1.86, "N113–H114": 2.62, "Ge116–H118": 3.51}, "bonded_neighbours_Å": {"N113": "H115 1.01, Si84 1.71, Ge116 1.86", "H114": "H118 0.75", "Ge116": "H117 1.53, H119 1.53, N113 1.86, Ge120 2.40", "H118": "H114 0.75"}, "bader_charges_e": {"N113": -1.74, "H114": 0.01, "Ge116": 1.2, "H118": 0.0}, "gap_eV": {"r²SCAN+rVV10": 4.5, "HSE06-D3(BJ)": 5.31}, "dipole_e_Å": -0.07}, {"state": "the surface after the step", "is": "a minimum", "lengths_Å": {"Ge116–N113": 1.85}, "bonded_neighbours_Å": {"N113": "H115 1.01, Si84 1.70, Ge116 1.85", "Ge116": "H119 1.53, H117 1.53, N113 1.85, Ge120 2.41"}, "bader_charges_e": {"N113": -1.75, "Ge116": 1.23}, "gap_eV": {"r²SCAN+rVV10": 4.41, "HSE06-D3(BJ)": 5.22}, "band_edges_from_the_vacuum_eV": {"r²SCAN+rVV10": {"highest_filled": -5.55, "lowest_empty": -1.14}, "HSE06-D3(BJ)": {"highest_filled": -6.21, "lowest_empty": -0.99}}, "dipole_e_Å": -0.07}]}, {"sort": "exchange of its GeH₃ with the face's N–H", "equation": "N–H* + Ge₂H₆ → N–GeH₃* + GeH₄", "outcome": "All the structures that it had calculated, on any proposed path, were then linked to their near neighbours. The top that is given is the highest structure on the lowest such chain from the whole molecule to a product of this sort, perhaps at another site. That product lies at about -0.1 eV in r²SCAN+rVV10, but the products that are given are the first search's. Any doubts or notes on a saddle or a path are the first search's.", "doubts": ["Its top is the highest structure on the lowest way through all that DFT's search calculated, and may be no true saddle.", "Some of these results are doubtful; see the notes after them."], "values": [{"quantity": "barrier, from the bound molecule to the approximate top", "eV": {"r²SCAN+rVV10": 1.75, "HSE06-D3(BJ)": 1.77, "optB88-vdW": 1.64, "rev-vdW-DF2": 1.63, "ωB97M-V": 1.77}, "agreement": "The slab's 5 methods with dispersion span 0.14 eV, or 8% of r²SCAN+rVV10's value."}, {"quantity": "energy of the approximate top, from the reactants apart", "eV": {"r²SCAN+rVV10": 1.28, "HSE06-D3(BJ)": 1.17, "optB88-vdW": 1.06, "rev-vdW-DF2": 1.22, "ωB97M-V": 1.21}, "agreement": "The slab's 5 methods with dispersion agree on the sign, and span 0.22 eV, or 17% of r²SCAN+rVV10's value."}, {"quantity": "reaction energy with all the products on the surface, from the reactants apart", "eV": {"r²SCAN+rVV10": -0.13, "HSE06-D3(BJ)": -0.23, "optB88-vdW": -0.25, "rev-vdW-DF2": -0.06, "ωB97M-V": -0.25}, "agreement": "The slab's 5 methods with dispersion agree on the sign, and span 0.19 eV, or 146% of r²SCAN+rVV10's value."}, {"quantity": "reaction energy with the by-product in the gas, from the reactants apart", "eV": {"r²SCAN+rVV10": 0.19, "HSE06-D3(BJ)": 0.15, "optB88-vdW": 0.13, "rev-vdW-DF2": 0.21, "ωB97M-V": 0.11}, "agreement": "The slab's 5 methods with dispersion agree on the sign, and span 0.10 eV, or 53% of r²SCAN+rVV10's value."}, {"quantity": "desorption energy of the by-product, which includes the surface's relaxation afterwards, with no barrier searched for", "eV": {"r²SCAN+rVV10": 0.32, "HSE06-D3(BJ)": 0.38, "optB88-vdW": 0.38, "rev-vdW-DF2": 0.27, "ωB97M-V": 0.36}, "agreement": "The slab's 5 methods with dispersion agree on the sign, and span 0.11 eV, or 34% of r²SCAN+rVV10's value."}], "notes": ["Where two minima follow each other on the path, the saddle between them wasn't located. They can differ in conformation or in bonding."], "states": [{"state": "the approximate top", "lengths_Å": {"H114–Ge120": 5.01, "Ge116–N113": 2.05, "N113–H114": 1.02, "Ge116–Ge120": 3.91}, "bonded_neighbours_Å": {"N113": "H114 1.02, H115 1.02, Si84 1.82, Ge116 2.05", "H114": "N113 1.02", "Ge116": "H117 1.50, H119 1.51, H118 1.52, N113 2.05", "Ge120": "H123 1.58, H122 1.58, H121 1.61"}, "bader_charges_e": {"N113": -1.49, "H114": 0.43, "Ge116": 1.47, "Ge120": 0.55}, "gap_eV": {"r²SCAN+rVV10": 3.21, "HSE06-D3(BJ)": 3.63}, "dipole_e_Å": -0.28}, {"state": "the path's end", "is": "a minimum", "energy_eV": -0.13, "lengths_Å": {"H114–Ge120": 1.52, "Ge116–N113": 1.85, "N113–H114": 3.81, "Ge116–Ge120": 5.42}, "bonded_neighbours_Å": {"N113": "H115 1.01, Si84 1.70, Ge116 1.85", "H114": "Ge120 1.52", "Ge116": "H117 1.52, H119 1.52, H118 1.53, N113 1.85", "Ge120": "H114 1.52, H122 1.52, H123 1.52, H121 1.53"}, "bader_charges_e": {"N113": -1.76, "H114": -0.33, "Ge116": 1.59, "Ge120": 1.34}, "gap_eV": {"r²SCAN+rVV10": 4.43, "HSE06-D3(BJ)": 5.22}, "dipole_e_Å": -0.14}, {"state": "the surface after the step", "is": "a minimum", "lengths_Å": {"Ge116–N113": 1.85}, "bonded_neighbours_Å": {"N113": "H115 1.01, Si84 1.70, Ge116 1.85", "Ge116": "H117 1.52, H118 1.52, H119 1.53, N113 1.85"}, "bader_charges_e": {"N113": -1.75, "Ge116": 1.59}, "gap_eV": {"r²SCAN+rVV10": 4.45, "HSE06-D3(BJ)": 5.24}, "band_edges_from_the_vacuum_eV": {"r²SCAN+rVV10": {"highest_filled": -5.62, "lowest_empty": -1.17}, "HSE06-D3(BJ)": {"highest_filled": -6.27, "lowest_empty": -1.03}}, "dipole_e_Å": -0.12}], "notes_on_the_results": {"doubts": ["A stretch of that way, between two like minima, has no located saddle, and a higher one may lie there."]}}], "rates": {"about": "Rates are by transition-state theory, from each named method's energies on r²SCAN+rVV10's structures, with a value for each temperature. The spread is the range of the methods' logarithms. rev-vdW-DF2 and optB88-vdW are close kin, so their agreement shows little. Gases are ideal, with their translation, rigid rotation, symmetry number and spin. Calculated vibrations are r²SCAN+rVV10's harmonic ones, of the whole molecule and of the surface's light atoms that it engages. A small imaginary one counts as real, and any under 50 cm⁻¹ is raised to that. Estimated vibrations come from a rule of ours, which turns a gas's rigid motions into soft vibrations and is fitted to calculated ones, so their prefactors are only typical ones. On 919 calculated states, most of them outside that fit, it misses the free energy's thermal part by 12% on average (about 13-fold in a rate at 280 °C), and by far more with bulky ligands, so it's shifted to match a like calculated state where there is one. Every site is taken to cover 0.2 nm², to match the calculated one, to ignore its neighbours and to trap each molecule that strikes it while it's empty. Desorption follows from that by detailed balance. “At once” marks a constant over kT/h, about 10¹³ s⁻¹, where this theory fails and no spread is given. A reaction's rate is how fast an unreacted site is converted for good, if that were its only reaction. A product can fall back until its by-product leaves, or until a further step uses it up, which is assumed to take a second. Only the time that a site spends unreacted is counted, so a rate can exceed that step's. The rate includes the wait for a molecule, so it can't exceed the collisions, and methods that all reach that limit may still differ on the barrier. Tunnelling, other conformers and a weakly bound molecule's free gliding are left out, so the spread isn't the whole error. These are single steps on an ideal face, and not rates of growth.", "celsius": [150, 250, 350, 450], "gas_pressure_Pa": 10, "log10_collisions_with_a_site_per_second": [4.3, 4.3, 4.2, 4.2], "the_whole_molecule": {"vibrations": "calculated", "entropy_of_adsorption_J_per_mol_K_at_250_C_and_1_bar": -150, "desorption": {"log10_prefactor_per_second_at_250_C": 15.9, "arrhenius_activation_energy_eV_at_250_C": {"r²SCAN+rVV10": 0.36, "optB88-vdW": 0.46, "HSE06-D3(BJ)": 0.49, "ωB97M-V": 0.44}, "log10_rate_constant_per_second": {"r²SCAN+rVV10": [11.6, 12.4, 13.0, "at once"], "rev-vdW-DF2": [12.4, "at once", "at once", "at once"], "optB88-vdW": [10.4, 11.5, 12.2, 12.7], "HSE06-D3(BJ)": [10.0, 11.2, 11.9, 12.4], "ωB97M-V": [10.6, 11.7, 12.3, 12.8], "spread": [2.4, null, null, null]}}, "log10_share_of_sites_taken_if_it_did_not_react": {"r²SCAN+rVV10": [-7.3, -8.2, -8.7, -9.1], "rev-vdW-DF2": [-8.1, -8.8, -9.3, -9.6], "optB88-vdW": [-6.1, -7.2, -8.0, -8.5], "HSE06-D3(BJ)": [-5.7, -6.9, -7.7, -8.2], "ωB97M-V": [-6.3, -7.4, -8.1, -8.6], "spread": [2.4, 1.9, 1.6, 1.4]}}, "reactions": [{"equation": "O–H* + Ge₂H₆ → O–GeH₂(GeH₃)* + H₂", "vibrations": "calculated and estimated", "over_its_transition_state_from_the_bound_molecule": {"log10_prefactor_per_second_at_250_C": 11.2, "arrhenius_activation_energy_eV_at_250_C": {"r²SCAN+rVV10": 1.66, "rev-vdW-DF2": 1.56, "optB88-vdW": 1.58, "HSE06-D3(BJ)": 1.76, "ωB97M-V": 1.84}, "log10_rate_constant_per_second": {"r²SCAN+rVV10": [-8.6, -4.8, -2.2, -0.4], "rev-vdW-DF2": [-7.4, -3.9, -1.5, 0.3], "optB88-vdW": [-7.6, -4.0, -1.6, 0.2], "HSE06-D3(BJ)": [-9.8, -5.8, -3.1, -1.1], "ωB97M-V": [-10.8, -6.6, -3.7, -1.7], "spread": [3.4, 2.7, 2.2, 2.0]}}, "log10_reverse_rate_constant_per_second": {"r²SCAN+rVV10": [-5.6, -2.0, 0.5, 2.3], "rev-vdW-DF2": [-4.5, -1.1, 1.2, 2.9], "optB88-vdW": [-5.2, -1.6, 0.8, 2.5], "HSE06-D3(BJ)": [-6.0, -2.3, 0.2, 2.0], "ωB97M-V": [-7.2, -3.3, -0.6, 1.3], "spread": [2.7, 2.2, 1.8, 1.6]}, "desorption_of_its_by_product": "at once", "log10_chance_that_a_colliding_molecule_reacts_before_it_leaves": {"r²SCAN+rVV10": [-20.2, -17.2, -15.2, -13.7], "rev-vdW-DF2": [-19.8, -16.9, -15.0, -13.5], "optB88-vdW": [-18.1, -15.5, -13.8, -12.5], "HSE06-D3(BJ)": [-19.8, -17.0, -15.0, -13.5], "ωB97M-V": [-21.4, -18.2, -16.0, -14.4], "spread": [3.3, 2.7, 2.2, 1.9]}, "log10_rate_per_site_per_second_if_it_were_the_only_reaction": {"r²SCAN+rVV10": [-15.9, -13.0, -11.0, -9.5], "rev-vdW-DF2": [-15.5, -12.7, -10.7, -9.3], "optB88-vdW": [-13.7, -11.3, -9.6, -8.3], "HSE06-D3(BJ)": [-15.5, -12.7, -10.8, -9.3], "ωB97M-V": [-17.1, -13.9, -11.8, -10.2], "spread": [3.4, 2.6, 2.2, 1.9]}}, {"equation": "Ge₂H₆ → Ge₂H₅* + H*, with the H going to the face's N or O, opening one of the face's Si–N bonds", "note": "By r²SCAN+rVV10 at 250 °C its product mostly falls back, so its rate rests on the assumed further step, and would be higher if that is quicker.", "vibrations": "calculated and estimated", "over_its_transition_state_from_the_bound_molecule": {"log10_prefactor_per_second_at_250_C": 11.2, "arrhenius_activation_energy_eV_at_250_C": {"r²SCAN+rVV10": 1.61, "rev-vdW-DF2": 1.46, "optB88-vdW": 1.51, "HSE06-D3(BJ)": 1.56, "ωB97M-V": 1.69}, "log10_rate_constant_per_second": {"r²SCAN+rVV10": [-8.0, -4.4, -1.9, -0.1], "rev-vdW-DF2": [-6.2, -2.9, -0.6, 1.0], "optB88-vdW": [-6.8, -3.4, -1.0, 0.6], "HSE06-D3(BJ)": [-7.4, -3.8, -1.4, 0.3], "ωB97M-V": [-9.0, -5.1, -2.5, -0.6], "spread": [2.8, 2.2, 1.9, 1.6]}}, "log10_reverse_rate_constant_per_second": {"r²SCAN+rVV10": [-0.8, 1.7, 3.4, 4.6], "rev-vdW-DF2": [0.3, 2.6, 4.1, 5.3], "optB88-vdW": [0.0, 2.3, 3.9, 5.1], "HSE06-D3(BJ)": [-0.4, 2.0, 3.6, 4.8], "ωB97M-V": [-0.7, 1.8, 3.4, 4.7], "spread": [1.1, 0.9, 0.7, 0.7]}, "log10_rate_of_first_reaching_its_product_per_site_per_second": {"r²SCAN+rVV10": [-15.3, -12.5, -10.6, -9.2], "rev-vdW-DF2": [-14.2, -11.7, -9.9, -8.6], "optB88-vdW": [-12.9, -10.6, -9.0, -7.8], "HSE06-D3(BJ)": [-13.1, -10.7, -9.1, -7.9], "ωB97M-V": [-15.3, -12.5, -10.6, -9.2], "spread": [2.4, 1.9, 1.6, 1.4]}, "log10_rate_per_site_per_second_if_it_were_the_only_reaction": {"r²SCAN+rVV10": [-15.4, -14.2, -14.0, -13.8], "rev-vdW-DF2": [-14.7, -14.3, -14.0, -13.8], "optB88-vdW": [-13.2, -12.9, -12.9, -12.9], "HSE06-D3(BJ)": [-13.2, -12.7, -12.7, -12.7], "ωB97M-V": [-15.4, -14.3, -14.1, -13.9], "spread": [2.2, 1.6, 1.4, 1.2]}}, {"equation": "O–H* + Ge₂H₆ → O–GeH₃* + GeH₄", "vibrations": "calculated and estimated", "over_its_transition_state_from_the_bound_molecule": {"log10_prefactor_per_second_at_250_C": 11.6, "log10_rate_constant_per_second": {"r²SCAN+rVV10": [-8.9, -5.0, -2.3, -0.4], "rev-vdW-DF2": [-7.7, -4.0, -1.5, 0.3], "optB88-vdW": [-7.8, -4.1, -1.6, 0.3], "HSE06-D3(BJ)": [-9.2, -5.2, -2.5, -0.6], "ωB97M-V": [-9.2, -5.2, -2.5, -0.6], "spread": [1.5, 1.2, 1.0, 0.9]}}, "log10_rate_per_site_per_second_if_it_were_the_only_reaction": {"r²SCAN+rVV10": [-16.2, -13.1, -11.1, -9.5], "rev-vdW-DF2": [-15.7, -12.8, -10.8, -9.3], "optB88-vdW": [-13.9, -11.3, -9.5, -8.2], "HSE06-D3(BJ)": [-14.9, -12.1, -10.2, -8.8], "ωB97M-V": [-15.5, -12.6, -10.6, -9.2], "spread": [2.3, 1.8, 1.6, 1.3]}}, {"equation": "N–H* + Ge₂H₆ → N–GeH₂(GeH₃)* + H₂", "vibrations": "calculated and estimated", "over_its_transition_state_from_the_bound_molecule": {"log10_prefactor_per_second_at_250_C": 11.1, "log10_rate_constant_per_second": {"r²SCAN+rVV10": [-10.0, -5.9, -3.2, -1.2], "rev-vdW-DF2": [-8.4, -4.7, -2.1, -0.3], "optB88-vdW": [-9.2, -5.4, -2.7, -0.8], "HSE06-D3(BJ)": [-10.4, -6.3, -3.5, -1.5], "ωB97M-V": [-11.8, -7.4, -4.4, -2.3], "spread": [3.4, 2.7, 2.3, 2.0]}}, "log10_rate_per_site_per_second_if_it_were_the_only_reaction": {"r²SCAN+rVV10": [-17.2, -14.1, -12.0, -10.4], "rev-vdW-DF2": [-16.5, -13.5, -11.4, -9.9], "optB88-vdW": [-15.3, -12.6, -10.7, -9.3], "HSE06-D3(BJ)": [-16.1, -13.2, -11.2, -9.7], "ωB97M-V": [-18.1, -14.8, -12.5, -10.9], "spread": [2.8, 2.2, 1.8, 1.6]}}, {"equation": "N–H* + Ge₂H₆ → N–GeH₃* + GeH₄", "note": "An approximate top stands in for its transition state, so its rate is rough.", "vibrations": "calculated and estimated", "over_its_transition_state_from_the_bound_molecule": {"log10_prefactor_per_second_at_250_C": 11.8, "arrhenius_activation_energy_eV_at_250_C": {"r²SCAN+rVV10": 1.73, "rev-vdW-DF2": 1.61, "optB88-vdW": 1.61, "HSE06-D3(BJ)": 1.75, "ωB97M-V": 1.74}, "log10_rate_constant_per_second": {"r²SCAN+rVV10": [-8.8, -4.8, -2.2, -0.2], "rev-vdW-DF2": [-7.3, -3.6, -1.2, 0.6], "optB88-vdW": [-7.4, -3.7, -1.2, 0.6], "HSE06-D3(BJ)": [-9.0, -5.0, -2.3, -0.4], "ωB97M-V": [-8.9, -5.0, -2.3, -0.3], "spread": [1.7, 1.4, 1.1, 1.0]}}, "log10_reverse_rate_constant_per_second": {"r²SCAN+rVV10": [-3.8, -0.5, 1.7, 3.4], "rev-vdW-DF2": [-2.4, 0.6, 2.7, 4.2], "optB88-vdW": [-2.7, 0.4, 2.5, 4.0], "HSE06-D3(BJ)": [-3.7, -0.4, 1.8, 3.4], "ωB97M-V": [-4.5, -1.1, 1.3, 3.0], "spread": [2.1, 1.7, 1.4, 1.2]}, "desorption_of_its_by_product": {"log10_rate_constant_per_second": {"r²SCAN+rVV10": [12.4, "at once", "at once", "at once"], "rev-vdW-DF2": ["at once", "at once", "at once", "at once"], "optB88-vdW": [11.7, 12.5, 13.0, "at once"], "HSE06-D3(BJ)": [11.7, 12.5, 13.0, "at once"], "ωB97M-V": [11.9, 12.6, "at once", "at once"]}}, "log10_chance_that_a_colliding_molecule_reacts_before_it_leaves": {"r²SCAN+rVV10": [-20.3, -17.3, -15.1, -13.6], "rev-vdW-DF2": [-19.7, -16.7, -14.7, -13.2], "optB88-vdW": [-17.8, -15.2, -13.4, -12.1], "HSE06-D3(BJ)": [-19.0, -16.2, -14.2, -12.8], "ωB97M-V": [-19.6, -16.6, -14.6, -13.1], "spread": [2.5, 2.1, 1.7, 1.5]}, "log10_rate_per_site_per_second_if_it_were_the_only_reaction": {"r²SCAN+rVV10": [-16.0, -13.0, -10.9, -9.4], "rev-vdW-DF2": [-15.4, -12.4, -10.4, -9.0], "optB88-vdW": [-13.5, -10.9, -9.2, -7.9], "HSE06-D3(BJ)": [-14.7, -11.9, -10.0, -8.6], "ωB97M-V": [-15.3, -12.4, -10.4, -8.9], "spread": [2.5, 2.1, 1.7, 1.5]}}]}, "run_times": ["placing of the adsorbate's starts, by geometry alone: 3 s on 4 vCPUs (AMD EPYC).", "relaxations with a learned potential, and not DFT, 2 runs (123 atoms): 1 to 46 s each on one shared H100.", "anneals by molecular dynamics, and relaxations with a learned potential, and not DFT, 7 runs (118 to 123 atoms): 30 to 64 s each on one shared H100.", "search for poses with the learned potential PET-MAD-S 1.6.0 and D3 (123 atoms): 1,651 s on 16 vCPUs (AMD EPYC).", "r²SCAN+rVV10 relaxation, with the learned potential PET-MAD choosing the steps, 22 runs (115 to 123 atoms): 35 to 496 s each on 16 vCPUs (AMD EPYC, Intel Xeon).", "r²SCAN+rVV10 single point, with a search for lower electronic states, 43 runs (115 to 123 atoms): 37 to 298 s each on 16 vCPUs (AMD EPYC, Intel Xeon).", "r²SCAN+rVV10 relaxation of a molecule in the DFT code, with the learned potential PET-MAD choosing the steps, 6 runs (2 to 8 atoms): 19 to 72 s each on 8 vCPUs (AMD EPYC, Intel Xeon).", "r²SCAN+rVV10 single point of a molecule in the DFT code, with a search for lower electronic states, 6 runs (2 to 8 atoms): 18 to 31 s each on 8 vCPUs (AMD EPYC, Intel Xeon).", "search for the step's paths with the learned potential PET-MAD and D3(BJ), 5 runs (123 atoms): 4,199 to 8,027 s each on 16 vCPUs (AMD EPYC, Intel Xeon).", "first guesses at the step's saddles with the learned potential PET-MAD and D3(BJ), 5 runs (123 atoms): 384 to 547 s each on 16 vCPUs (AMD EPYC, Intel Xeon).", "searches for saddles and their ends with a learned potential, and not DFT, 15 runs (123 atoms): 40 to 539 s each on one shared H100.", "turning groups about their bonds, with no energies, 5 runs: 3 to 4 s each on 4 vCPUs (AMD EPYC, Intel Xeon).", "checks of the proposed structures with the learned potential PET-MAD and D3(BJ), 5 runs (123 atoms): 167 to 266 s each on 8 vCPUs (AMD EPYC).", "r²SCAN+rVV10 search for saddles and their ends in the DFT code, with the learned potential PET-MAD choosing the steps, 5 runs (123 atoms): 751 to 2,510 s each on 32 vCPUs (AMD EPYC, Intel Xeon).", "rev-vdW-DF2 single point of a molecule in the DFT code, with a search for lower electronic states, 6 runs (2 to 8 atoms): 13 to 25 s each on 8 vCPUs (AMD EPYC, Intel Xeon).", "optB88-vdW single point of a molecule in the DFT code, with a search for lower electronic states, 6 runs (2 to 8 atoms): 15 to 40 s each on 8 vCPUs (AMD EPYC, Intel Xeon).", "HSE06-D3(BJ) single point of a molecule in the DFT code, with a search for lower electronic states, 6 runs (2 to 8 atoms): 9 to 50 s each on 8 vCPUs (AMD EPYC, Intel Xeon).", "ωB97M-V single point of a molecule in the DFT code, with a search for lower electronic states, 6 runs (2 to 8 atoms): 27 to 110 s each on 8 vCPUs (AMD EPYC, Intel Xeon).", "rev-vdW-DF2 single point, with a search for lower electronic states, 4 runs (115 to 123 atoms): 25 to 107 s each on 16 vCPUs (AMD EPYC, Intel Xeon).", "optB88-vdW single point, with a search for lower electronic states, 4 runs (115 to 123 atoms): 29 to 88 s each on 16 vCPUs (AMD EPYC, Intel Xeon).", "HSE06-D3(BJ) single point, with a search for lower electronic states (115 atoms): 16 s on one H200.", "ωB97M-V single point, with a search for lower electronic states (115 atoms): 33 s on one H200.", "rev-vdW-DF2 single points on 3 structures in the DFT code, with a search for lower electronic states (123 atoms): 357 s on 16 vCPUs (Intel Xeon).", "optB88-vdW single points on 3 structures in the DFT code, with a search for lower electronic states (123 atoms): 261 s on 16 vCPUs (Intel Xeon).", "HSE06-D3(BJ) single points on 3 structures in the DFT code, with a search for lower electronic states (123 atoms): 1,402 s on 16 vCPUs (Intel Xeon).", "ωB97M-V single points on 3 structures in the DFT code, with a search for lower electronic states (123 atoms): 1,593 s on 16 vCPUs (AMD EPYC).", "HSE06-D3(BJ) single point, with a search for lower electronic states, 3 runs (121 to 123 atoms): 222 to 652 s each on 16 vCPUs (AMD EPYC, Intel Xeon).", "ωB97M-V single point, with a search for lower electronic states, 3 runs (121 to 123 atoms): 530 to 1,456 s each on 16 vCPUs (AMD EPYC, Intel Xeon).", "rev-vdW-DF2 single points on 4 structures in the DFT code, with a search for lower electronic states, 2 runs (123 atoms): 270 to 476 s each on 16 vCPUs (AMD EPYC, Intel Xeon).", "optB88-vdW single points on 4 structures in the DFT code, with a search for lower electronic states, 2 runs (123 atoms): 338 to 347 s each on 16 vCPUs (Intel Xeon).", "HSE06-D3(BJ) single points on 4 structures in the DFT code, with a search for lower electronic states, 2 runs (123 atoms): 773 to 968 s each on 16 vCPUs (AMD EPYC, Intel Xeon).", "ωB97M-V single points on 4 structures in the DFT code, with a search for lower electronic states, 2 runs (123 atoms): 3,478 to 3,623 s each on 16 vCPUs (AMD EPYC, Intel Xeon).", "r²SCAN+rVV10 search for saddles and their ends in the DFT code, with the learned potential PET-MAD choosing the steps, 3 runs (123 atoms): 1,733 to 8,197 s each on 16 vCPUs (Intel Xeon).", "rev-vdW-DF2 single points on 6 structures in the DFT code, with a search for lower electronic states (123 atoms): 229 s on 16 vCPUs (AMD EPYC).", "optB88-vdW single points on 6 structures in the DFT code, with a search for lower electronic states (123 atoms): 667 s on 16 vCPUs (Intel Xeon).", "HSE06-D3(BJ) single points on 6 structures in the DFT code, with a search for lower electronic states (123 atoms): 3,283 s on 16 vCPUs (Intel Xeon).", "ωB97M-V single points on 6 structures in the DFT code, with a search for lower electronic states (123 atoms): 3,337 s on 16 vCPUs (AMD EPYC).", "rev-vdW-DF2 single points on 5 structures in the DFT code, with a search for lower electronic states, 2 runs (123 atoms): 144 to 177 s each on 16 vCPUs (AMD EPYC).", "optB88-vdW single points on 5 structures in the DFT code, with a search for lower electronic states, 2 runs (123 atoms): 197 to 246 s each on 16 vCPUs (AMD EPYC, Intel Xeon).", "HSE06-D3(BJ) single points on 5 structures in the DFT code, with a search for lower electronic states, 2 runs (123 atoms): 619 to 1,065 s each on 16 vCPUs (AMD EPYC, Intel Xeon).", "ωB97M-V single points on 5 structures in the DFT code, with a search for lower electronic states, 2 runs (123 atoms): 2,604 to 2,979 s each on 16 vCPUs (AMD EPYC).", "r²SCAN+rVV10 force constants by finite differences in the DFT code, 13 runs (115 to 123 atoms): 155 to 2,041 s each on 16 vCPUs (AMD EPYC, Intel Xeon).", "r²SCAN+rVV10 force constants by finite differences in the DFT code (8 atoms): 189 s on 8 vCPUs (AMD EPYC).", "single points of a molecule or a capped cluster in HSE06-D3(BJ), ωB97M-V, r²SCAN+rVV10, in a triple-zeta basis, in the DFT code, 20 runs (2 to 21 atoms): 5 to 31 s each on 8 vCPUs (Intel Xeon).", "CCSD(T) of a molecule or a capped cluster in a triple-zeta basis, with MP2 in a quadruple-zeta one, in the DFT code, 11 runs (2 to 15 atoms): 6 to 84 s each on 8 vCPUs (Intel Xeon).", "CCSD(T) of a molecule or a capped cluster in a triple-zeta basis, with MP2 in a quadruple-zeta one, in the DFT code, 9 runs (16 to 21 atoms): 32 to 374 s each on 16 vCPUs (AMD EPYC, Intel Xeon)."]}